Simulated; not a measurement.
{"formula": "Na(N2H4)2(BH4)", "space_group": "Cc", "property": "electronic permittivity and Born charges", "method": {"name": "HSE06 perturbation theory, with the ions held, on the structure from r²SCAN", "program": "dft", "known_error": "In our tests of HSE06 on 19 crystals without moments, the electronic permittivity was typically 2% from the measured one, and at worst 35% too low, but no tested crystal was molecular or hydrogen-bonded."}, "notes": ["The indices and the reflectance, at normal incidence, hold well below the gap and above the vibrations, and the polarisability is by Clausius and Mossotti's relation. A single permittivity is a mean over directions, and the single index and the reflectance follow from the mean electronic permittivity. The principal indices are listed lowest first, and the birefringence is their spread.", "Tensors have x along a and y in the plane of a and b, and a Born tensor is that of the atom at its site's listed position, with a row for each direction of the field. An element's sites are numbered in the structure's order.", "The structure's stability wasn't tested in HSE06.", "The remaining notes are on the crystal's structure and ground state.", "The gap in r²SCAN is typically 20 to 30% too narrow, by our tests."], "structure": {"cell": {"a": 6.333, "b": 11.392, "c": 8.457, "beta": 101.6}, "sites": [["Na", "4a", 0, 0.077, 0.0011], ["B", "4a", 0.2232, 0.2515, 0.2496], ["N", "4a", 0.1973, 0.0924, 0.6558], ["N", "4a", 0.2127, 0.434, 0.668], ["N", "4a", 0.2918, 0.4086, 0.837], ["N", "4a", 0.2856, 0.0778, 0.8261], ["H", "4a", 0.0664, 0.2671, 0.14], ["H", "4a", 0.0751, 0.3874, 0.628], ["H", "4a", 0.0739, 0.1505, 0.6486], ["H", "4a", 0.1716, 0.373, 0.8855], ["H", "4a", 0.1712, 0.4797, 0.1619], ["H", "4a", 0.1683, 0.2473, 0.3803], ["H", "4a", 0.3085, 0.1323, 0.6023], ["H", "4a", 0.3119, 0.1597, 0.2255], ["H", "4a", 0.3362, 0.007, 0.3398], ["H", "4a", 0.3474, 0.3331, 0.2513], ["H", "4a", 0.405, 0.3448, 0.8411], ["H", "4a", 0.4192, 0.1293, 0.8564]], "relaxed_in": "r²SCAN", "starting_structure": "a calculated one from the Materials Cloud three-dimensional crystals database, as copied in the data set Massive Atomic Diversity"}, "values": {"electronic_permittivity": 2.3, "refractive_index": 1.52, "principal_refractive_indices": [1.508, 1.512, 1.526], "birefringence": 0.018, "reflectance_below_the_gap": 0.042, "electronic_polarisability_Å3_per_formula_unit": 10.8, "electronic_permittivity_tensor": [[2.32, 0, 0.02], [0, 2.29, 0], [0.02, 0, 2.28]], "born_charges_e": [{"site": "Na", "mean": 1.07, "tensor": [[1.02, 0, 0.04], [0.01, 1.06, 0], [0.02, 0.02, 1.13]]}, {"site": "B", "mean": 0.26, "tensor": [[0.25, -0.02, -0.02], [-0.04, 0.26, 0], [0, 0, 0.26]]}, {"site": "N1", "mean": -0.48, "tensor": [[-0.5, -0.08, 0], [-0.05, -0.54, -0.12], [0.14, -0.12, -0.4]]}, {"site": "N2", "mean": -0.45, "tensor": [[-0.56, 0.01, 0.15], [0, -0.38, -0.03], [0.1, -0.17, -0.42]]}, {"site": "N3", "mean": -0.43, "tensor": [[-0.4, 0.04, -0.06], [-0.02, -0.54, -0.13], [0.07, -0.15, -0.37]]}, {"site": "N4", "mean": -0.47, "tensor": [[-0.53, -0.06, 0.13], [-0.01, -0.42, -0.03], [0.07, -0.15, -0.45]]}, {"site": "H1", "mean": -0.36, "tensor": [[-0.39, 0.06, -0.25], [0.08, -0.23, 0.08], [-0.21, 0.05, -0.45]]}, {"site": "H2", "mean": 0.22, "tensor": [[0.25, -0.03, -0.11], [-0.03, 0.21, 0.05], [-0.16, 0.04, 0.2]]}, {"site": "H3", "mean": 0.27, "tensor": [[0.45, 0.08, -0.06], [-0.03, 0.14, 0.07], [-0.06, 0.09, 0.2]]}, {"site": "H4", "mean": 0.2, "tensor": [[0.16, -0.06, 0.01], [-0.01, 0.23, 0.09], [0.05, 0.13, 0.2]]}, {"site": "H5", "mean": 0.25, "tensor": [[0.23, -0.09, -0.06], [-0.16, 0.33, -0.01], [-0.09, -0.04, 0.18]]}, {"site": "H6", "mean": -0.36, "tensor": [[-0.38, -0.01, 0.23], [-0.02, -0.2, 0.03], [0.17, 0.01, -0.5]]}, {"site": "H7", "mean": 0.24, "tensor": [[0.22, 0.03, 0], [0.04, 0.28, 0.06], [0.08, 0.1, 0.21]]}, {"site": "H8", "mean": -0.36, "tensor": [[-0.33, 0.24, 0.05], [0.25, -0.56, -0.04], [0.03, -0.05, -0.17]]}, {"site": "H9", "mean": 0.24, "tensor": [[0.21, -0.09, -0.06], [-0.12, 0.3, -0.04], [-0.1, -0.06, 0.2]]}, {"site": "H10", "mean": -0.33, "tensor": [[-0.39, -0.23, 0.01], [-0.23, -0.44, 0], [0, -0.01, -0.16]]}, {"site": "H11", "mean": 0.27, "tensor": [[0.45, -0.05, 0.05], [-0.1, 0.21, 0.04], [0.02, 0.09, 0.16]]}, {"site": "H12", "mean": 0.23, "tensor": [[0.25, 0.06, -0.06], [0.02, 0.28, 0.05], [-0.12, 0.01, 0.16]]}]}, "ground_state": {"method": "r²SCAN", "program": "dft", "energy_above_hull_meV_per_atom": 227, "magnetic_order": "none"}, "run_times": {"this_property": ["HSE06 single point (36 atoms, 12 k-points): 18 s on 16 vCPUs (Intel Xeon).", "HSE06 DFPT permittivity and Born charges with their ground state (36 atoms, 12 k-points, further k-points of its own for the field's response): 72 s on 16 vCPUs (Intel Xeon).", "Together these used 24 vCPU-minutes."]}}